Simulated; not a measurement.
{"formula": "Fr2RbFeF6", "space_group": "Fm-3m", "property": "band gap", "method": {"name": "HSE06, without phonons or spin–orbit coupling, but for the values that name the coupling", "program": "dft", "known_error": "In our tests on 44 magnetic insulators of 3d metals, HSE06 missed the measured gap, mostly an edge of absorption, by 0.7 eV on average, and was usually too wide."}, "notes": ["The least direct gap is taken within one spin.", "HSE06's band edges were sought on its k-mesh, at points where the ground state's bands lie at or near their edges, and where its own levels pointed to a narrower gap. So a place that symmetry doesn't fix is usually taken from those bands, and is only rough.", "Excitations within a partly filled d shell can absorb light far below this gap.", "That is with the moments along c, and is only an estimate, since a magnet's band edges may be other states in the two methods.", "Coordinates of k are in the reciprocal axes of the conventional cell.", "The remaining notes are on the crystal's structure and ground state.", "Nearly all the compounds of Fr from which the hull is built are copies of like elements' compounds, so a missing competing phase is likelier than usual.", "r²SCAN+U can choose the wrong magnetic order, or give one to a crystal that really has none."], "caution": "The crystal's structure or ground state is in some doubt; see the notes after the results.", "values": {"band_gap_eV": 5.27, "gap_type": "between opposite spins", "valence_top_at": "L", "conduction_bottom_at": "X", "least_direct_gap_eV": 6.38, "least_direct_gap_at": "near k = (0.67, 0.67, 0)", "band_gap_with_spin_orbit_eV": 5.26, "sizes_of_the_largest_moments_within_atomic_spheres_μB": {"Fe": 4.13}}, "structure": {"cell": {"a": 9.31}, "sites": [["Fr", "8c", 0.25, 0.25, 0.25], ["Rb", "4a", 0, 0, 0], ["Fe", "4b", 0.5, 0.5, 0.5], ["F", "24e", 0.2905, 0, 0]], "relaxed_in": "r²SCAN+U (U = 2.5 eV on Fe)", "starting_structure": "a guess, made by putting other elements into another crystal's structure, with its cell estimated from like compounds, by learned potentials and a fit to DFT's volumes"}, "ground_state": {"method": "r²SCAN+U", "program": "dft", "energy_above_hull_meV_per_atom": 0, "band_gap_eV": 3.94, "band_gap_with_spin_orbit_eV": 3.93, "magnetic_order": "ferromagnetic", "kind_of_order_is_decided_in_this_method": false}, "notes_on_the_results": {"notes": ["The valence top is in the majority spin, and the conduction bottom in the other.", "The gap with spin–orbit coupling is HSE06's, less the 0.01 eV that the coupling takes from the gap in r²SCAN+U on this structure.", "The remaining notes are on the crystal's structure and ground state.", "The magnetic order is undecided, since the lowest states are too close to rank with confidence.", "The gap depends on the order: in r²SCAN+U and on the same k-points, another state, with opposed spins and no net moment, has a gap that is 0.13 eV wider."]}, "run_times": {"this_property": ["HSE06 single point with band energies (10 atoms, 3×3×3 k-mesh, bands at 4 k-points, spin-polarised): 14 s on 16 vCPUs (AMD EPYC)."]}}